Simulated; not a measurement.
{"formula": "La3Ag4Al2", "space_group": "C2/m", "property": "relaxed structure and formation energy", "method": {"name": "r²SCAN", "program": "dft", "known_error": "On alloys and other crystals with few anions or none in our tests, it missed measured formation enthalpies by 0.05 eV per atom and volumes by 1.5% on average. Its competing phases and elements may have used any of our builds. Put on one zero, their energies agreed within 0.13 meV per atom in nine of ten, but about one magnetic run in fifty ended in another state."}, "notes": ["A learned potential took the relaxation's first steps, and DFT finished it. No distortion of lower symmetry was looked for, except any that an order of spins or orbitals brings, so the crystal may be unstable against one.", "The hull is built from a list of measured and predicted phases of these elements, in the same method. Most of those were relaxed by a learned potential and then loosely by DFT, which in a few left the potential's cell as it was.", "In our tests the cohesive energies of 22 transition metals missed by 0.4 eV per atom on average, and a compound carries its elements' errors in proportion.", "The states at the Fermi level are averaged over about 0.1 eV.", "A label such as La1 counts that element's sites, in the structure's order.", "The formation energy is relative to double hcp La, fcc Ag and fcc Al.", "Our list of phases has no other structure of this formula, so none was compared."], "values": {"formation_energy_eV_per_atom": -0.353, "energy_above_hull_meV_per_atom": 40, "cohesive_energy_eV_per_atom": 3.74, "band_gap_eV": 0.0, "states_at_fermi_level_per_eV_per_atom": 0.82, "unenhanced_sommerfeld_coefficient_mJ_per_K2_per_mol_of_atoms": 1.93, "density_g_per_cm3": 6.8, "volume_Å3_per_atom": 24.48, "magnetic_order": "none", "dimensions_of_bonding": 3, "is_polar": false, "nearest_neighbours_Å": {"Ag–Al": 2.68, "La–Ag": 3.22}, "neighbours": {"La1": "8 Ag (4 at 3.29, 2 at 3.45 and 2 at 3.46 Å), 4 Al at 3.56 Å and 2 La at 3.88 Å", "La2": "8 Ag at 3.22 to 3.42 Å, 4 Al (1 at 3.30 and 3 at 3.32 Å) and 2 La at 3.58 and 3.88 Å", "Ag1": "3 Al (2 at 2.68 and 1 at 2.96 Å), 1 Ag at 3.08 Å and 6 La at 3.26 to 3.46 Å", "Ag2": "1 Al at 2.68 Å, 2 Ag at 2.85 Å and 6 La at 3.22 to 3.45 Å", "Al": "4 Ag (3 at 2.68 and 1 at 2.96 Å) and 6 La (1 at 3.30, 3 at 3.32 and 2 at 3.56 Å)"}, "shortest_distances_of_other_pairs_Å": {"Al–Al": 3.99}, "lowest_mixture_of_other_formulas": [{"formula": "LaAgAl", "space_group": "Imm2", "share_of_atoms": 0.667, "formation_energy_eV_per_atom": -0.439, "structure_is_by_analogy": true}, {"formula": "LaAg2", "space_group": "Imma", "share_of_atoms": 0.333, "formation_energy_eV_per_atom": -0.3, "structure_is_from": "the Materials Project"}], "energy_above_that_mixture_meV_per_atom": 40}, "structure": {"cell": {"a": 11.262, "b": 4.725, "c": 9.038, "beta": 113.63}, "sites": [["La", "2a", 0, 0, 0], ["La", "4i", 0.3554, 0, 0.3186], ["Ag", "4i", 0.0936, 0, 0.4142], ["Ag", "4i", 0.2821, 0, 0.9354], ["Al", "4i", 0.3526, 0, 0.685]], "relaxed_in": "r²SCAN", "before_relaxation": {"source": "a calculated one from the Alexandria database", "space_group": "C2/m", "cell": {"a": 11.221, "b": 4.776, "c": 9.072, "beta": 114.42}, "sites": [["La", "2a", 0, 0, 0], ["La", "4i", 0.3522, 0, 0.321], ["Ag", "4i", 0.0898, 0, 0.4112], ["Ag", "4i", 0.2835, 0, 0.9369], ["Al", "4i", 0.3566, 0, 0.6888]]}}, "notes_on_the_results": {"notes": ["No lower state came from starting with parallel or opposed spins."]}, "run_times": {"relaxation_and_ground_state": ["The learned potential PET-MAD, first guess at the structure, which DFT may not use (9 atoms): 12 s on 4 vCPUs (AMD EPYC).", "r²SCAN single point, 9 runs (9 atoms): from 11 s (144 k-points, light settings) to 48 s (144 k-points, spin-polarised, light settings) on 4 vCPUs (AMD EPYC), summing to 3.5 min.", "r²SCAN single point, 4 runs: from 11 s (9 atoms, 480 k-points) to 31 s (18 atoms, 96 k-points, spin-polarised, light settings) on 16 vCPUs (AMD EPYC), summing to 87 s.", "r²SCAN relaxation (9 atoms, 192 k-points, 6 steps): 15 s on 16 vCPUs (AMD EPYC).", "r²SCAN single point with band energies (9 atoms, 240 k-points, bands at 298 k-points): 22 s on 16 vCPUs (AMD EPYC).", "Together these used 48 vCPU-minutes."]}}